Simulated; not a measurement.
{"formula": "K2CdPb", "space_group": "Cmcm", "property": "Seebeck coefficient against doping and temperature", "of": {"carriers": "electrons"}, "method": {"name": "Boltzmann equation at a constant relaxation time, on HSE06's bands with spin–orbit coupling, as our own script fitted them to its levels and r²SCAN's", "program": "The DFT code and BoltzTraP2 26.3.1", "known_error": "In our tests on 16 doped crystals with gaps under 1 eV in r²SCAN, it missed 66 measured coefficients by 20 μV/K in the median, and nine in ten by under 70."}, "notes": ["BoltzTraP2 interpolated the bands from 418 k-points that symmetry leaves distinct, and misses further points near the edges by about 1 meV.", "The undoped values hang on the gap, and the coefficient above all on the assumption that electrons and holes have the same relaxation time. At 300 K they hold only for a perfect crystal, since a real one's defects can outnumber so few carriers.", "Each mass is that of one parabolic band with as many electrons and the same conductivity or Seebeck coefficient. Those are of the electrons alone, and count the undoped crystal's own among them.", "While one sign of carrier conducts, the coefficient depends on how the relaxation time changes with energy, and not on its length. The second set of values has scattering in proportion to the density of states, which in doped crystals missed measurements by more, nearly always falling short, and sometimes had the wrong sign.", "Doping only moves the Fermi level in the static crystal's bands, which is crude at 10²¹ per cm³. Phonon drag and polarons are left out, and whether the crystal can be so doped or so heated isn't calculated.", "The remaining notes are on the crystal's structure and ground state.", "A measured crystal that otherwise matches it is reported with a distortion to a lower symmetry, which the calculated one lacks.", "The crystal's relaxation began in space group Ama2 with 8 atoms in the primitive cell, and ended within 0.03 Å of the higher symmetry of space group Cmcm.", "The ground state's two gaps alone don't show whether spin–orbit coupling has inverted the bands.", "Without spin–orbit coupling, the gap in r²SCAN of a compound of Pb, Bi or Po can be far wider than the real one, as it is in PbTe and Bi₂Te₃."], "caution": "Some of these results are doubtful; see the notes after them.", "structure": {"cell": {"a": 11.027, "b": 8.646, "c": 6.504}, "sites": [["K", "8g", 0.1736, 0.354, 0.25], ["Cd", "4a", 0, 0, 0], ["Pb", "4c", 0, 0.7285, 0.25]], "relaxed_in": "r²SCAN", "starting_structure": "a measured one from the Crystallography Open Database"}, "values": {"net_doping_per_cm3": [1e+18, 1e+19, 1e+20, 1e+21], "seebeck_coefficient_microvolt_per_K": {"300 K": [-477, -284, -114, -39], "600 K": [-122, -292, -203, -69], "900 K": [-108, -145, -230, -90]}, "seebeck_coefficient_with_scattering_by_density_of_states_microvolt_per_K": {"300 K": [-437, -244, -72, -59], "600 K": [-307, -293, -136, -88], "900 K": [-234, -236, -190, -101]}, "seebeck_coefficient_by_axis_microvolt_per_K": {"a": {"300 K": [-452, -259, -89, 5], "600 K": [5, -215, -159, -15], "900 K": [57, 13, -152, -46]}, "b": {"300 K": [-452, -266, -97, -9], "600 K": [184, -113, -156, -38], "900 K": [171, 130, -117, -85]}, "c": {"300 K": [-492, -297, -124, -45], "600 K": [-259, -345, -218, -75], "900 K": [-221, -243, -255, -94]}}, "conductivity_over_relaxation_time_1e18_per_ohm_m_s": {"300 K": [0.048, 0.48, 4.9, 44], "600 K": [0.37, 0.62, 4.9, 44], "900 K": [2.0, 2.2, 5.2, 44]}, "conductivity_over_relaxation_time_by_axis_1e18_per_ohm_m_s": {"a": {"300 K": [0.035, 0.34, 2.8, 11], "600 K": [0.24, 0.35, 2.3, 10], "900 K": [1.1, 1.2, 2.1, 9.4]}, "b": {"300 K": [0.019, 0.18, 1.7, 5.5], "600 K": [0.2, 0.23, 1.4, 5.6], "900 K": [0.95, 0.92, 1.3, 5.9]}, "c": {"300 K": [0.091, 0.92, 10, 120], "600 K": [0.66, 1.3, 11, 120], "900 K": [4.0, 4.4, 12, 120]}}, "undoped_seebeck_coefficient_microvolt_per_K": {"300 K": -17, "600 K": -83, "900 K": -103}, "undoped_seebeck_coefficient_with_scattering_by_density_of_states_microvolt_per_K": {"300 K": -496, "600 K": -302, "900 K": -234}, "undoped_seebeck_coefficient_by_axis_microvolt_per_K": {"a": {"300 K": 24, "600 K": 46, "900 K": 62}, "b": {"300 K": 415, "600 K": 221, "900 K": 176}, "c": {"300 K": -259, "600 K": -232, "900 K": -218}}, "undoped_conductivity_over_relaxation_time_1e18_per_ohm_m_s": {"300 K": 0.0039, "600 K": 0.35, "900 K": 2.0}, "undoped_conductivity_over_relaxation_time_by_axis_1e18_per_ohm_m_s": {"a": {"300 K": 0.0029, "600 K": 0.23, "900 K": 1.1}, "b": {"300 K": 0.003, "600 K": 0.21, "900 K": 0.96}, "c": {"300 K": 0.0059, "600 K": 0.62, "900 K": 3.9}}, "undoped_carriers_of_each_sign_per_cm3": {"300 K": 4.5e+16, "600 K": 4.7e+18, "900 K": 2.9e+19}, "fermi_level_above_the_conduction_band_bottom_eV": {"300 K": [-0.08, -0.02, 0.08, 0.3], "600 K": [-0.13, -0.08, 0.05, 0.31], "900 K": [-0.11, -0.09, 0.01, 0.3]}, "conductivity_mass_in_electron_masses": {"300 K": [0.58, 0.58, 0.57, 0.63], "600 K": [0.58, 0.58, 0.58, 0.64], "900 K": [0.59, 0.59, 0.6, 0.64]}, "seebeck_mass_in_electron_masses": {"300 K": [0.9, 0.9, 0.91, 1.3], "600 K": [1.0, 1.0, 1.1, 1.2], "900 K": [1.1, 1.1, 1.1, 1.1]}, "highest_power_factor_over_relaxation_time_1e10_W_per_m_K2_s": {"300 K": 10, "600 K": 28, "900 K": 45}, "doping_at_that_power_factor_per_cm3": {"300 K": 5e+20, "600 K": 5e+20, "900 K": 5e+20}, "seebeck_coefficient_at_that_power_factor_microvolt_per_K": {"300 K": -64, "600 K": -114, "900 K": -142}, "with_a_coefficient_of_at_least_100_microvolt_per_K": {"highest_power_factor_over_relaxation_time_1e10_W_per_m_K2_s": {"300 K": 6.6}, "doping_at_that_power_factor_per_cm3": {"300 K": 1e+20}, "seebeck_coefficient_at_that_power_factor_microvolt_per_K": {"300 K": -101}}, "gap_of_these_bands_eV": 0.36}, "ground_state": {"method": "r²SCAN", "program": "dft", "energy_above_hull_meV_per_atom": 0, "magnetic_order": "none"}, "notes_on_the_results": {"notes": ["The bands are r²SCAN's, corrected by a fit to HSE06's own levels at 38 k-points. Near the edges the fit misses a point that is left out of it by about 7 meV, on average.", "The bands have a gap of 0.36 eV, against a gap of 0.25 eV in r²SCAN with spin–orbit coupling.", "Within 0.3 eV of their bottom, the conduction bands have minima at a point near k = (0, 0.1, 0) (2 valleys), at Γ (one valley, 0.16 eV higher) and at the zone-boundary point k = (1, 0, 0) (one valley, 0.20 eV higher). Here k is in the reciprocal axes of the conventional cell. Valleys with a barrier of under 15 meV between them count as one.", "The undoped crystal's own electrons and holes change the coefficient by 10 μV/K or more up to 10¹⁹ per cm³ at 600 K and up to 10²⁰ at 900 K, and the second set's often at heavier doping and lower temperature too. Those values hang on the gap, and on giving electrons and holes the same relaxation time.", "The values without an axis are for grains of all orientations side by side. It can conduct under 5% as well along b as it does at best, so the coefficient there is of little use, and a few carriers of the other sign can set it.", "The highest power factor is sought among the dopings of 10¹⁷ to 10²¹ per cm³ that give the coefficient the carriers' own sign, and leave the Fermi level within 0.5 eV of the gap. At 300 K its coefficient is under 100 μV/K in size, so the carriers' own conduction of heat would leave a poor thermoelectric."]}, "run_times": {"this_property": ["r²SCAN+SOC single point with band energies, 8 runs (8 atoms, 72 k-points): from 11 s (bands at 6 k-points) to 55 s (bands at 108 k-points) on 16 vCPUs (Intel Xeon), summing to 3.8 min.", "Gaussian-process model of a hybrid's correction to the bands, 3 runs: 1 to 2 s each on 4 vCPUs (AMD EPYC), summing to 4 s.", "HSE06+SOC single point with band energies, 2 runs (8 atoms, 3×3×3 k-mesh, light settings): 1.8 min (bands at 12 k-points) and 2.4 min (bands at 18 k-points) on 16 vCPUs (Intel Xeon).", "BoltzTraP2, band interpolation and Boltzmann transport (8 atoms, 7 bands, 418 irreducible k-points): 12 s on 4 vCPUs (AMD EPYC).", "BoltzTraP2, band interpolation and search for valleys (8 atoms, 7 bands, 418 irreducible k-points): 10 s on 4 vCPUs (AMD EPYC).", "Together these used 2.2 vCPU-hours."]}}